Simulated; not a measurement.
{"formula": "TlSr2TaO6", "space_group": "P2_1/c", "property": "band gap", "method": {"name": "HSE06, without phonons or spin–orbit coupling, but for the values that name the coupling", "program": "dft", "known_error": "In our tests on 25 oxides of early transition metals to which it gave 2 to 4 eV, HSE06 missed the measured gap, mostly an edge of absorption, by 0.4 eV on average, and was usually too wide."}, "notes": ["The change that spin–orbit coupling makes to the gap is from HSE06 made self-consistent with it.", "Coordinates of k are in the reciprocal axes of the conventional cell."], "values": {"band_gap_eV": 3.76, "gap_type": "indirect", "valence_top_at": "zone-boundary point k = (0.5, 0, 0)", "conduction_bottom_at": "Γ", "least_direct_gap_eV": 4.14, "least_direct_gap_at": "Γ", "band_gap_with_spin_orbit_eV": 3.71, "least_direct_gap_with_spin_orbit_eV": 4.14}, "structure": {"cell": {"a": 5.786, "b": 5.888, "c": 10.042, "beta": 125.12}, "sites": [["Tl", "2a", 0, 0, 0], ["Sr", "4e", 0.2583, 0.0415, 0.749], ["Ta", "2d", 0.5, 0, 0.5], ["O", "4e", 0.1818, 0.0274, 0.2662], ["O", "4e", 0.2653, 0.693, 0.0413], ["O", "4e", 0.358, 0.2255, 0.0479]], "relaxed_in": "r²SCAN", "starting_structure": "a calculated one from the Alexandria database"}, "ground_state": {"method": "r²SCAN", "program": "dft", "energy_above_hull_meV_per_atom": 0, "band_gap_eV": 2.8, "band_gap_with_spin_orbit_eV": 2.75, "magnetic_order": "none"}, "run_times": {"this_property": ["HSE06 single point with band energies, 2 runs (20 atoms): 13 s (18 k-points, bands at 1 k-point) and 61 s (36 k-points, bands at 9 k-points) on 16 vCPUs (Intel Xeon).", "HSE06+SOC single point with band energies (20 atoms, 18 k-points, bands at 1 k-point): 38 s on 32 vCPUs (AMD EPYC).", "Together these used 40 vCPU-minutes."]}}